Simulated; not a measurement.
{"formula": "La3InN", "space_group": "Pm-3m", "property": "electric field gradients and quadrupole couplings", "method": {"name": "r²SCAN+rVV10", "program": "dft", "known_error": "In our tests on 74 crystals, 83 quadrupole couplings of various elements lay typically 10% from the measured ones, and within 25% four times in five, though small ones can be far off."}, "notes": ["The gradients are for atoms at rest. Vzz is the tensor's principal value of largest size. A coupling is the size of eQVzz/h, for the isotope's tabulated quadrupole moment Q (Stone, IAEA, INDC(NDS)-0833, 2021).", "Spin–orbit coupling is left out, which can move the gradients at and beside In. In our tests it moved some heavy elements' by next to nothing, and Bi's in Bi₂Se₃ by over half."], "values": {"sites": {"La": {"Vzz_1e21_V_per_m2": -25.3, "asymmetry": 0.0, "Vzz_axis": "along ⟨100⟩ (towards a neighbouring N)", "isotope": "139La", "quadrupole_coupling_size_MHz": 126, "highest_NQR_line_MHz": 27.0}, "In": {"Vzz_1e21_V_per_m2": 0.0}, "N": {"Vzz_1e21_V_per_m2": 0.0}}}, "structure": {"cell": {"a": 5.118}, "sites": [["La", "3c", 0, 0.5, 0.5], ["In", "1a", 0, 0, 0], ["N", "1b", 0.5, 0.5, 0.5]], "relaxed_in": "r²SCAN+rVV10", "starting_structure": "a measured one from the Crystallography Open Database"}, "ground_state": {"method": "r²SCAN+rVV10", "program": "dft", "energy_above_hull_meV_per_atom": 0, "magnetic_order": "none"}, "run_times": {"this_property": ["r²SCAN+rVV10 single point with electric field gradients, 2 runs (5 atoms): 15 s (1,372 k-points) and 19 s (3,456 k-points) on 4 vCPUs (Intel Xeon)."]}}